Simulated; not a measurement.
{"property": "capture of carriers at a defect's level", "host": "4H-SiC", "formula": "SiC", "space_group": "P6_3mc", "defect": "C on a site of Si next to Cl on a site of C", "symbol": "C_Si–Cl_C", "level": "(+1/0)", "lies_on": "the hexagonal site of C and the quasi-cubic site of Si", "series": ["Capture at the levels of C_Si–Cl_C in 4H-SiC", "Capture at the (+1/0) level of C_Si in 4H-SiC, alone and with a neighbouring defect", "Capture at the (+1/0) level of Cl_C in 4H-SiC, alone and with a neighbouring defect"], "method": "Every value is calculated by DFT, and not measured, in our plane-wave PAW DFT code. Each is under its method's name: the screened hybrid HSE06; DD-r²SCAN, which is r²SCAN with a share of 1/ε∞ = 0.151 of unscreened exact exchange; the middle-range hybrid HISS; or plain r²SCAN, whose gap is too narrow. The cell has 160 sites, on r²SCAN's lattice, with a shifted 2×2×2 k-mesh and smooth cutoffs centred on 390 eV (HSE06, DD-r²SCAN, HISS and r²SCAN). Each charge's start came from a search of many sites, shapes and spins in r²SCAN and HSE06, on an earlier build. HSE06 relaxed those starts. To find two states that a downhill path joins, one charge's structure is then given the other charge and relaxed. Each method relaxed both states at those spins, and followed each along the line through the minima, with closed shells kept unpolarised. Lower electronic states were searched for at both minima's structures, and not at the other points. The points take a looser SCF tolerance than the default, which moved a test's energy by under 0.2 meV. Where the carrier leaves its orbital on the defect, the difference of the two curves is extended as a straight line. Levels have Kumagai and Oba's correction (Phys. Rev. B 89, 195205), and count from that method's own band edges. The ions beyond the cell are added, as a second vibration that a point charge displaces, to the relaxation energies, Huang–Rhys factors, light, barriers and cross-sections. Cross-sections follow Alkauskas, Yan and Van de Walle (Phys. Rev. B 90, 075202), on each method's anharmonic curves. All take HSE06's electron–phonon coupling with the bands within 26 meV of the edge, uncorrected for the cell's charge, and a point charge's Sommerfeld factor at HSE06's harmonic mean mass. That analysis is by our own code. There is no spin–orbit coupling, dispersion term, vibrational entropy or narrowing of the gap by vibrations.", "lab_check": {"result": "This kind missed most of the marks that were set before it was compared with measurements. Only its levels passed. The figures are HSE06's, mostly for Si, Ge and GaN, and no gate oxide or silicon nitride was checked.", "levels": "Passed in HSE06 and DD-r²SCAN, and missed in the other two. 55 of 57 were found, and missed by 0.13 eV on average (10% of the gap), and by up to 0.67. DD-r²SCAN's missed by 0.13, HISS's by 0.18 and r²SCAN's by 0.28. Differences within a host missed by 0.14 eV, which is 90% of their mean size, though those over 0.2 eV had the right sign in 93% of pairs. The only three in oxides (Ga₂O₃ and ZnO) were all about 0.4 eV too shallow (34 to 71% of their depth). HSE06's gaps of GaN and AlN are 8% too narrow, and the other hybrids' 5 to 16% too wide. Oxides' gaps may be further off.", "relaxation_energies": "Missed. 20 were too large by 0.17 eV on average (53% of the measured mean), as an offset and not a factor, and the other hybrids' were larger still. In GaN about 0.07 eV of that comes from how the measured ones are defined. Changes within a host were good to 28%, and those over 0.1 eV had the right sign in 96% of pairs. Ten phonon energies were 37% too low, largely as they leave out the ions beyond the cell.", "light": "Missed. All 16 energies were too low, by 0.45 eV on average (17%; DD-r²SCAN's missed by 12% and HISS's by 11%) and by up to 1.3 in ZnO, though changes over 0.2 eV within a host all had the right sign. Ten widths in GaN were within 11% on average, but their order was unreliable.", "cross_sections": "Missed badly. 30 of 44 got a value. The 16 that release under three times their relaxation energy were off by a median factor of 10, and by up to 10⁵. The other 14 were off by a median factor of about 6,000, and by up to 10¹⁰ or more, nearly all too low, as were all 7 at attractive centres.", "barriers": "Missed. The cross-sections' own had a value for only 11, which missed by 0.02 eV on average, or as much as their size. Of the 16 classical barriers on the curves, 8 were under 0.1 eV, and the rest were 0.12 to 2.3 eV. So a high barrier or a small cross-section here doesn't show that the real capture is slow."}, "known_error": "A random sample, of 69 levels of 25 defects, was repeated in HSE06 in a cell about twice as large, at one k-point. In gaps over 2 eV the levels moved by 0.3% of the gap on average, the relaxation energies by 1.5% of their mean and the barriers by 5% of theirs. In narrower gaps those were 1.3%, 7% and 27%, the last mostly in a few cases. Cross-sections typically moved under twofold, but at worst by over 10⁵ (in Ge). By the later, fuller set of those repeats, about one in nine distances between the minima, and one in seven Huang–Rhys factors, moved by 10% or more. Searching 26 crossings in all coordinates changed their barriers by about 20% of their mean, and lowered 5 by over 0.1 eV. In a small cell, VASP's HSE06 repeated 172 sums of the two relaxation energies to 0.3% of their mean in the wider gaps, and to 0.5% in the narrower. In one more it ended in another electronic state, and was 55% higher. A barrier that rests on an extended curve is rough. Searching 61 defects again, with three times the random moves, found a lower state at 7 of their 183 stable charges (4%).", "definitions": "Q is the mass-weighted distance along the straight line from the higher charge's minimum (x = 0) to the lower's (x = 1). A charge's relaxation energy is its energy at the other's structure above its own minimum. Its phonon energy is from the cell's curvature along Q about that minimum, and its Huang–Rhys factor counts the phonons in its relaxation. A barrier on the curves is the least classical energy at which the two states meet, with the carrier at its band's edge. Tunnelling or a crossing off the line can make a real activation energy far lower, and a repulsive centre's field adds to it. Marcus's is (released − λ)²/4λ, for the mean relaxation energy λ, where the two are within twofold. A capture is inverted if it releases more than the final charge's relaxation energy. Light's energies are vertical ones, between the level and that band's edge. They're given where they lie in the gap and both charges keep the carrier on the defect, and don't show that it glows. A width is at half height, for a Gaussian. It takes one vibration along the line for all those in the cell, and so is narrower than they would give wherever soft and stiff ones both take part. A cross-section is for direct capture by many phonons alone, into one final structure, and is the coefficient over √(3kT/m), with the density-of-states mass. It leaves out capture through excited or hydrogen-like states, other vibrations, Auger capture and light, so a real one can be far larger. The carrier is taken to be in its band, though many oxides trap holes by themselves. A host's atom between the sites, with an empty site beside it, has sometimes just swung aside by about 1 Å, with its bonds whole. A small v is a vacancy.", "notes_with_values_in_HSE06_unless_they_name_another_method": ["Some of these results are doubtful; see the notes after them."], "band_gap_eV": {"HSE06": 3.14, "DD-r²SCAN": 3.5, "HISS": 3.68, "r²SCAN": 2.61}, "level_above_valence_band_eV": {"HSE06": 2.64, "DD-r²SCAN": 2.72, "HISS": 3.0, "r²SCAN": 2.16}, "distance_between_the_minima_u½Å": {"HSE06": 1.49, "DD-r²SCAN": 1.55, "HISS": 1.57, "r²SCAN": 1.5}, "longest_move_of_an_atom_Å": {"HSE06": 0.26, "DD-r²SCAN": 0.27, "HISS": 0.27, "r²SCAN": 0.26}, "part_of_each_relaxation_energy_from_ions_beyond_the_cell_eV": 0.09, "states": [{"charge": 1, "net_spin_μB": 0, "structure_in_HSE06": "One Cl lies on a 4-fold site of C, with 3 Si at 2.24 Å and 1 C at 2.65 Å. One C lies 0.82 Å from a 4-fold site of Si, with 3 C at 1.61 Å. Those two atoms are 2.65 Å apart.", "relaxation_energy_eV": {"HSE06": 0.71, "DD-r²SCAN": 0.79, "HISS": 0.82, "r²SCAN": 0.72}, "phonon_energy_meV": {"HSE06": 51, "DD-r²SCAN": 52, "HISS": 53, "r²SCAN": 51}, "Huang_Rhys_factor": {"HSE06": 13.0, "DD-r²SCAN": 14.0, "HISS": 15.0, "r²SCAN": 13.0}}, {"charge": 0, "net_spin_μB": 1, "structure_in_HSE06": "One Cl lies on a 4-fold site of C, with 3 Si at 2.18 to 2.51 Å and 1 C at 2.68 Å. One C lies 0.83 Å from a 4-fold site of Si, with 3 C at 1.61 Å. Those two atoms are 2.68 Å apart.", "relaxation_is_a_rough_one_from_an_extended_curve_in": "r²SCAN", "relaxation_energy_eV": {"HSE06": 0.5, "DD-r²SCAN": 0.64, "HISS": 0.66, "r²SCAN": 0.55}, "phonon_energy_meV": {"HSE06": 46, "DD-r²SCAN": 48, "HISS": 49, "r²SCAN": 46}, "Huang_Rhys_factor": {"HSE06": 9.7, "DD-r²SCAN": 12.0, "HISS": 12.0, "r²SCAN": 11.0}}], "electron_capture": {"reaction": "C_Si–Cl_C(+1) + e⁻ → C_Si–Cl_C(0)", "centre": "attractive", "energy_released_eV": {"HSE06": 0.5, "DD-r²SCAN": 0.78, "HISS": 0.68, "r²SCAN": 0.44}, "barrier_rests_on_an_extended_curve_in": "HSE06, DD-r²SCAN and r²SCAN", "barrier_on_the_curves_eV": {"HSE06": 0.0, "DD-r²SCAN": 0.01, "HISS": 0.0, "r²SCAN": 0.01}, "Marcus's_barrier_eV": {"HSE06": 0.0, "DD-r²SCAN": 0.0, "HISS": 0.0, "r²SCAN": 0.01}, "emitted_light_eV": {"DD-r²SCAN": 0.15}, "absorbed_light_that_frees_the_carrier_eV": {"HSE06": 1.21, "DD-r²SCAN": 1.57, "HISS": 1.5, "r²SCAN": 1.16}, "doubts_on_the_cross_section": "A value over 1.2e-13 cm² passes what s-wave scattering allows at 300 K, so it only shows that the capture is very fast.", "direct_multiphonon_cross_section_at_300_K_cm²": {"HSE06": 4.4e-13, "DD-r²SCAN": 3.9e-13, "HISS": 5.3e-13, "r²SCAN": 3.7e-13}, "its_range_among_the_hybrids_in_decades": 0.1, "in_HSE06": {"coupling_eV_per_u½Å": 0.11, "coupling_taken_at": "C_Si–Cl_C(0)", "Sommerfeld_factor_at_300_K": 9.5, "coefficient_at_300_K_cm³_per_s": 8.7e-06, "cross_section_cm²": {"150 K": 9.6e-13, "450 K": 2.6e-13}, "its_activation_energy_near_300_K_eV": -0.03}}, "hole_capture": {"reaction": "C_Si–Cl_C(0) + h⁺ → C_Si–Cl_C(+1)", "centre": "neutral", "energy_released_eV": {"HSE06": 2.64, "DD-r²SCAN": 2.72, "HISS": 3.0, "r²SCAN": 2.16}, "barrier_rests_on_an_extended_curve_in": "HSE06, DD-r²SCAN and HISS", "barrier_on_the_curves_eV": {"HSE06": "1.6 to over 2.5, by where the extension begins", "DD-r²SCAN": "1.5 to over 2.5, by where the extension begins", "HISS": "over 2.5"}, "Marcus's_barrier_eV": {"HSE06": 1.71, "DD-r²SCAN": 1.41, "HISS": 1.72, "r²SCAN": 0.92}, "emitted_light_eV": {"HSE06": 1.93, "DD-r²SCAN": 1.93, "HISS": 2.18, "r²SCAN": 1.45}, "its_width_at_0_K_eV": {"HSE06": 0.47, "DD-r²SCAN": 0.49, "HISS": 0.5, "r²SCAN": 0.46}, "absorbed_light_that_frees_the_carrier_eV": {"DD-r²SCAN": 3.36, "HISS": 3.66}, "doubts_on_the_cross_section": "The coupling along the line is very weak, as it is where symmetry forbids it, so other vibrations, or a band just past the edge, may carry the capture.", "direct_multiphonon_cross_section_at_300_K_cm²": {"HISS": "under 1e-24", "r²SCAN": "under 1e-24"}, "in_HSE06": {"coupling_eV_per_u½Å": 0.0031, "coupling_taken_at": "C_Si–Cl_C(0)", "Sommerfeld_factor_at_300_K": 1.0}}, "agreement_between_methods": {"the_level_lies": {"in the gap's upper half": "HSE06, DD-r²SCAN, HISS and r²SCAN"}, "the_lower_barrier_on_the_curves_is": {"the electron's": "HISS and r²SCAN"}, "the_electron's_capture_is": {"not inverted": "HSE06 and r²SCAN", "inverted": "DD-r²SCAN and HISS"}, "the_hole's_capture_is": {"inverted": "HSE06, DD-r²SCAN, HISS and r²SCAN"}, "range_of_λ_among_the_hybrids_as_percent_of_its_mean": 19}, "atoms_in_HSE06": {"orbital_that_takes_the_carrier": "By Löwdin's projections at x = 0.5 and one k-point, which can make like atoms differ, it has 33% on Si3 (mostly p), and 23% on the half of the atoms that is furthest from the defect.", "bonds_and_near_distances_that_change_most_Å_from_+1_to_0": ["Si3–Cl1 2.239 → 2.508", "Si3–Si7 2.868 → 2.641", "Si3–Si8 2.872 → 2.646", "Cl1–Si1 2.236 → 2.179", "Si2–Cl1 2.238 → 2.181", "Si8–C5 1.865 → 1.891"], "columns": "atom | place at x = 0, in Å from the defect's middle | move to x = 1, in Å | moments at x = 0 and 1, in μB | Bader charges likewise", "nearest_atoms": ["Cl1 | 0.00 1.25 -0.44 | 0.00 0.02 0.01 | 0.00 0.02 | -0.88 -0.86", "C1 | 0.00 -1.25 0.44 | 0.00 0.00 0.01 | 0.00 0.00 | -0.32 -0.32", "C2 | 0.00 -0.55 1.89 | 0.00 0.00 0.01 | 0.00 0.00 | -2.16 -2.17", "C3 | 1.38 -1.33 -0.38 | 0.00 0.00 0.01 | 0.00 0.00 | -2.15 -2.15", "C4 | -1.38 -1.35 -0.38 | 0.00 0.00 0.01 | 0.00 0.00 | -2.15 -2.15", "Si1 | 1.80 2.37 0.26 | -0.04 -0.02 -0.01 | 0.00 0.00 | 2.85 2.86", "Si2 | -1.81 2.37 0.26 | 0.04 -0.02 -0.01 | 0.00 0.00 | 2.85 2.86", "Si3 | 0.00 1.31 -2.68 | 0.00 0.00 -0.26 | 0.00 0.26 | 2.85 2.44", "Si4 | 1.46 -3.11 0.20 | 0.00 0.00 0.00 | 0.00 0.00 | 2.86 2.86", "Si5 | 0.00 -2.28 2.61 | 0.00 0.00 0.00 | 0.00 0.00 | 2.85 2.85", "Si6 | -1.48 -3.13 0.19 | 0.00 0.00 0.00 | 0.00 0.00 | 2.86 2.86", "Si7 | 1.55 2.19 -4.92 | -0.02 -0.01 0.02 | 0.00 0.07 | 2.86 2.84", "Si8 | -1.56 2.20 -4.93 | 0.02 -0.01 0.02 | 0.00 0.07 | 2.86 2.84", "C5 | -3.09 3.08 -5.51 | 0.00 0.00 0.00 | 0.00 0.01 | -2.85 -2.85"]}, "curves_in_HSE06": {"columns": "x | Q in u½Å | the cell's energy in eV above its own minimum, of C_Si–Cl_C(+1) | of C_Si–Cl_C(0). Brackets mark a point that the curve leaves out, as one charge's electrons are changing their state there or before it, and a dash one that wasn't obtained.", "points": ["-1.63 | -2.43 | 2.654 | (2.780)", "-1.26 | -1.88 | 1.443 | (1.639)", "-0.88 | -1.31 | 0.635 | (0.901)", "-0.46 | -0.69 | 0.159 | (0.497)", "0.00 | 0.00 | 0.000 | (0.411)", "0.25 | 0.37 | 0.042 | 0.265", "0.50 | 0.75 | 0.163 | 0.126", "0.75 | 1.12 | 0.358 | 0.033", "1.00 | 1.49 | 0.624 | 0.000", "1.52 | 2.27 | 1.385 | 0.170", "1.96 | 2.92 | (2.169) | 0.628", "2.39 | 3.57 | (3.095) | 1.419", "2.84 | 4.24 | – | (2.305)"]}, "host_crystal": {"primitive_cell_Å": ["3.0779 0.0000 0.0000", "-1.5390 2.6655 0.0000", "0.0000 0.0000 10.0772"], "supercell_matrix": [[0, 4, 0], [2, -1, -1], [-5, -2, 0]], "nearest_image_Å": 12.3, "means_over_directions_in_r²SCAN": {"optical_permittivity": 6.64, "static_permittivity": 10.0, "mean_longitudinal_optical_phonon_meV": 121}, "masses_of_one_band_and_valley_in_HSE06": {"electron": {"density_of_states": 0.35, "harmonic_mean": 0.34}, "hole": {"density_of_states": 1.6, "harmonic_mean": 0.68}}}, "notes_on_the_results": {"notes_with_values_in_HSE06_unless_they_name_another_method": ["In HSE06 and DD-r²SCAN the range of the hole's barrier includes an extension from a point at which two orbitals seem to mix, which tends to be too high.", "In HSE06 the carrier changes its orbital on the defect between the minima. The curves keep to one orbital, so barriers beyond that change are less sure.", "In HSE06 and r²SCAN part of the carrier's orbital lies far from the defect's middle, so its values may depend on the cell's size."]}, "run_times": ["HSE06 relaxation and search for lower electronic states in our DFT code, 3 runs (160 atoms): 19 to 29 s each on one H100.", "HSE06 in our DFT code: both charges' relaxations, the points of both curves, and the searches for lower electronic states (160 atoms): 253 s on one H100.", "HSE06 relaxation of the perfect supercell, and band edges in the primitive cell, in our DFT code (160 atoms): 12 s on one H200.", "HSE06 electron–phonon couplings with the band edges in our DFT code (160 atoms): 76 s on one H100.", "DD-r²SCAN in our DFT code: both charges' relaxations, the points of both curves, and the searches for lower electronic states (160 atoms): 234 s on one H100.", "DD-r²SCAN relaxation of the perfect supercell, and band edges in the primitive cell, in our DFT code (160 atoms): 15 s on one H100.", "HISS in our DFT code: both charges' relaxations, the points of both curves, and the searches for lower electronic states (160 atoms): 253 s on one H100.", "HISS relaxation of the perfect supercell, and band edges in the primitive cell, in our DFT code (160 atoms): 33 s on one H200.", "r²SCAN in our DFT code: both charges' relaxations, the points of both curves, and the searches for lower electronic states (160 atoms): 954 s on 32 vCPUs (AMD EPYC 9755).", "r²SCAN relaxation of the perfect supercell, and band edges in the primitive cell, in our DFT code (160 atoms): 17 s on 32 vCPUs (AMD EPYC)."]}